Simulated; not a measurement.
{"formula": "Ni5Al3", "space_group": "Cmmm", "property": "plasma frequency and Fermi velocity", "method": {"name": "r²SCAN", "program": "The DFT code and BoltzTraP2 26.3.1", "known_error": "In our tests on 28 metals, its plasma frequencies missed the measured ones by 13% in the median and were mostly too high, most of all in the magnets Fe and FeSn, at 1.7 and 2.6 times the measured."}, "notes": ["BoltzTraP2 interpolated the bands from 960 irreducible k-points. The sums over the Fermi surface are at 300 K, without spin–orbit coupling. The plasma frequency is Drude's, unscreened. All electrons are taken to have one mean free path λ, which isn't calculated. Correlations that make electrons heavier are left out."], "values": {"plasma_frequency_eV": 4.05, "rms_fermi_velocity_1e5_m_per_s": 3.9, "resistivity_times_mean_free_path_1e-16_ohm_m2": 12.7, "lowest_plasma_frequency_eV": 3.35, "highest_plasma_frequency_eV": 4.5, "resistivity_times_mean_free_path_along_best_axis_1e-16_ohm_m2": 10.7, "resistivity_times_mean_free_path_along_worst_axis_1e-16_ohm_m2": 18.8}, "structure": {"cell": {"a": 6.593, "b": 7.385, "c": 3.726}, "sites": [["Ni", "2a", 0, 0, 0], ["Ni", "4e", 0.25, 0.25, 0], ["Ni", "4h", 0.2765, 0, 0.5], ["Al", "2b", 0.5, 0, 0], ["Al", "4j", 0, 0.2206, 0.5]], "relaxed_in": "r²SCAN", "starting_structure": "a calculated one from the Materials Project"}, "ground_state": {"method": "r²SCAN", "program": "dft", "energy_above_hull_meV_per_atom": 0, "magnetic_order": "none"}, "notes_on_the_results": {"notes": ["The plasma frequency is 4.50 eV along a, 4.22 along c and 3.35 along b, with a root mean square of 4.05.", "The resistivity times λ is 10.7 × 10⁻¹⁶ Ω m² along a, 11.2 along c and 18.8 along b, with a harmonic mean of 12.7."]}, "run_times": {"this_property": ["r²SCAN single point with band energies (8 atoms, 512 k-points, bands at 144 k-points): 11 s on 4 vCPUs (AMD EPYC).", "r²SCAN single point with band energies, 4 runs (8 atoms, 512 k-points): from 5 s (bands at 366 k-points) to 14 s (bands at 960 k-points) on 16 vCPUs, summing to 36 s.", "BoltzTraP2, band interpolation and Boltzmann transport, 3 runs (8 atoms, 6 bands): from 6 s (144 irreducible k-points) to 12 s (960 irreducible k-points) on 4 vCPUs (AMD EPYC), summing to 25 s.", "Together these used 12 vCPU-minutes."]}}